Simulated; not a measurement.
{"case": "Sn in place of Ga or In at the interface of In₀.₅Ga₀.₅P on GaAs(001)", "method": "The results below are calculated by density functional theory, and not measured. Each follows the name of its functional. The learned potential PET-MAD relaxed 103 starting structures. From its lowest and displacements of the best, r²SCAN in our DFT code (PAW, 500 eV, Gaussian smearing of 0.1 eV) relaxed 22 to 0.02 eV/Å on a shifted 3×3 k-mesh, and gave the listed sites' values on 7×7. The cell keeps the clean superlattice's size. HSE06, also in our DFT code, ran on the whole cell at r²SCAN's structures. Its value is its difference from r²SCAN on 2×2, added to r²SCAN's. Taking that on 2×2 with another shift instead moves the energies and shifts that are given by up to 0.01 eV. Band edges are the bulk crystal's in the same functional, placed in the cell by the potential at its atoms. For the lower density, only each region's lowest site, and any undistorted rival of a distorted one, were relaxed again by r²SCAN in a wider cell, with spin where they had it and values on 4×4. The meshes leave a change of under about 0.03 eV between the densities unresolved. A site has spin only where a moment is given. Nothing has spin–orbit coupling.", "check_against_measurements": "Eight partition energies, of B, P and As between Si or Ge and SiGe and of Be and Zn at junctions on GaAs and InP, were compared with values worked out from measured concentrations, after scaling to the measured alloy where that differed. r²SCAN had the preferred side right in all eight and missed them by 0.05 eV (root mean square), and HSE06 by 0.07 eV, against 0.12 eV for guessing no preference. Arsenic was tested only against Ge, and the values on Si are means over two ordered alloys, of which that with 25% Ge gave P no preference. No measurement tested the segregation energies to the interface itself, the shifts, the offsets, any interstitial, any other dopant or host, or any other sort of junction.", "numerical_checks": "In 13 cases at such junctions, r²SCAN single points in VASP came within 0.02 eV of our DFT code's for one segregation energy each and any shift, and a finer k-mesh moved those by up to 0.02 eV. A longer search found no lower site for that energy. In eight more, with Li, Na, Cu, Br, Tl, Pb, Sc and Cd, r²SCAN in VASP came within 0.03 eV.", "limits": "This is one ordered interface at 0 K, with one dopant atom in each cell. It has no steps, dislocations, vacancies, clusters or second phases, which can dominate a real sample, and nothing tests whether so much of the dopant would dissolve.", "interface": "Calculated figures here are r²SCAN's, unless another method is named. The cell is a coherent (001) superlattice of 30 Å of GaAs and 27 Å of In₀.₅Ga₀.₅P, in the zinc-blende structure, at r²SCAN's lattice constant of GaAs (a = 5.667 Å). The In₀.₅Ga₀.₅P is compressed by 0.2% in the plane. The In₀.₅Ga₀.₅P is an ordered stand-in for the random alloy, in which every P has two In and two Ga neighbours. Its cations have the CuAu order, along an axis in the interface's plane. At both interfaces the GaAs ends in As, which bonds to In and Ga. The atoms and the period were relaxed in r²SCAN from the ideal lattice's sites. No intermixed or stepped interface was tried, and there are no dislocations.", "definitions": "The segregation energy is that of the cell with Sn on the lowest site found at the interface, less that with it on the lowest found in one side's interior, both in place of Ga or In. It is negative where the dopant prefers the interface, which reaches from about 5.2 Å under the boundary to 2.9 Å over it. The boundary is the height at which GaAs, below, meets In₀.₅Ga₀.₅P. The energies in sites count from that lowest site at the interface. Every cell is neutral and has one dopant, so in an interior too the dopants form a sheet. Its carriers can pass to the other side, 1 to 2 nm away, so that reference isn't a bulk crystal's at a set Fermi level. The shift is the rise that the dopant gives to the bands of In₀.₅Ga₀.₅P against those of GaAs, from the electrostatic potential at each side's deep atoms, followed along its slope to the boundary. Only one of the cell's two interfaces is doped. An offset is the edge of In₀.₅Ga₀.₅P less that of GaAs. Sites that replace different atoms are compared at the chemical potentials that the crystals GaAs, GaP and InP set. It wasn't tried in place of As or P or as an interstitial, where it may lie lower.", "dopant_density_in_1e14_per_cm2": 1.56, "segregation_energy_eV": {"from the interior of GaAs": {"r2SCAN": -0.07, "HSE06": -0.06}, "from the interior of In₀.₅Ga₀.₅P": {"r2SCAN": -0.09, "HSE06": -0.12}}, "band_offset_shift_eV": {"r2SCAN": null, "HSE06": null}, "lowest_site_at_the_interface": {"relaxed_in": "r2SCAN", "place": "the second atomic layer of GaAs", "sort": "in place of Ga", "height_over_the_boundary_A": -2.1, "neighbours": "4 As at 2.66 Å", "replaces_atom": 79}, "partition_energy_eV": {"inside In₀.₅Ga₀.₅P less inside GaAs": {"r2SCAN": 0.02, "HSE06": 0.06}}, "band_offsets_eV": {"r2SCAN": {"clean": {"valence": -0.23, "conduction": 0.2}}, "HSE06": {"clean": {"valence": -0.27, "conduction": 0.16}}}, "at_a_lower_density_in_r2SCAN": {"dopant_density_in_1e14_per_cm2": 0.78, "segregation_energy_eV": {"from the interior of GaAs": -0.04, "from the interior of In₀.₅Ga₀.₅P": -0.12}, "band_offset_shift_eV": null, "neighbours_at_the_interface": "4 As at 2.63 to 2.64 Å"}, "sites": [{"relaxed_in": "r2SCAN", "place": "the interior of GaAs", "sort": "in place of Ga", "height_over_the_boundary_A": -16.3, "neighbours": "4 As at 2.65 to 2.66 Å", "replaces_atom": 37, "counts_as_the_interface": false, "energy_eV": {"r2SCAN": 0.07, "HSE06": 0.06}}, {"relaxed_in": "r2SCAN", "place": "the eighth atomic layer of GaAs", "sort": "in place of Ga", "height_over_the_boundary_A": -10.7, "neighbours": "4 As at 2.65 Å", "replaces_atom": 55, "counts_as_the_interface": false, "energy_eV": {"r2SCAN": 0.06}}, {"relaxed_in": "r2SCAN", "place": "the fourth atomic layer of GaAs", "sort": "in place of Ga", "height_over_the_boundary_A": -5.0, "neighbours": "4 As at 2.66 Å", "replaces_atom": 71, "counts_as_the_interface": true, "energy_eV": {"r2SCAN": 0.02, "HSE06": 0.01}, "band_offset_shift_eV": {"r2SCAN": null, "HSE06": null}}, {"relaxed_in": "r2SCAN", "place": "the second atomic layer of GaAs", "sort": "in place of Ga", "height_over_the_boundary_A": -2.1, "neighbours": "4 As at 2.66 Å", "replaces_atom": 79, "counts_as_the_interface": true, "energy_eV": {"r2SCAN": 0.0, "HSE06": 0.0}, "band_offset_shift_eV": {"r2SCAN": null, "HSE06": null}}, {"relaxed_in": "r2SCAN", "place": "the first atomic layer of In₀.₅Ga₀.₅P", "sort": "in place of In", "height_over_the_boundary_A": 0.8, "neighbours": "2 P at 2.59 Å and 2 As at 2.66 Å", "replaces_atom": 85, "counts_as_the_interface": true, "energy_eV": {"r2SCAN": 0.09}, "band_offset_shift_eV": {"r2SCAN": null}}, {"relaxed_in": "r2SCAN", "place": "the first atomic layer of In₀.₅Ga₀.₅P", "sort": "in place of Ga", "height_over_the_boundary_A": 0.8, "neighbours": "2 P at 2.60 Å and 2 As at 2.66 Å", "replaces_atom": 87, "counts_as_the_interface": true, "energy_eV": {"r2SCAN": 0.08}, "band_offset_shift_eV": {"r2SCAN": null}}, {"relaxed_in": "r2SCAN", "place": "the interior of In₀.₅Ga₀.₅P", "sort": "in place of Ga", "height_over_the_boundary_A": 12.1, "neighbours": "4 P at 2.58 to 2.61 Å", "replaces_atom": 119, "counts_as_the_interface": false, "energy_eV": {"r2SCAN": 0.09, "HSE06": 0.12}}], "change_in_an_electrons_potential_energy": {"about": "In r²SCAN, with the dopant on that lowest site: the median over the other atoms in slices of 4 Å, against the deep atoms of GaAs.", "height_over_the_boundary_A": [-29, -26, -22, -18, -13, -10, -6, -2, 2, 6, 10, 14, 18, 22, 26], "eV": [0.05, 0.05, 0.04, 0.02, -0.01, -0.05, -0.14, -0.24, -0.13, -0.04, 0.0, 0.02, 0.03, 0.04, 0.05]}, "why_null": ["For r²SCAN's shift, HSE06's shift, the lower density's shift and a shift in sites: the doped cell has a partly filled band or bent bands, so that the shift depends on where it's read."], "structures": {"about": "Cartesian positions in Å, both relaxed in r²SCAN. The doped one has the lowest site at the interface, and began from PET-MAD's relaxed structure. Atoms count from 1.", "cell": [[8.0147, 0.0, 0.0], [0.0, 8.0147, 0.0], [0.0, 0.0, 56.9266]], "boundary_z": 29.83, "clean": ["As 4.111 2.027 0.758", "As 0.104 6.034 0.758", "As 3.902 5.989 0.758", "As -0.105 1.981 0.758", "Ga 0.000 0.000 2.186", "Ga 4.007 4.008 2.186", "Ga 4.007 0.001 2.144", "Ga -0.001 4.008 2.144", "As 2.012 0.024 3.584", "As 6.020 4.031 3.584", "As 6.001 -0.023 3.584", "As 1.994 3.984 3.584", "Ga 2.003 2.004 5.021", "Ga 6.010 6.011 5.021", "Ga 2.003 6.011 4.979", "Ga 6.011 2.004 4.979", "As 4.016 2.007 6.417", "As 0.009 6.014 6.417", "As 3.998 6.009 6.417", "As -0.009 2.001 6.417", "Ga 0.000 0.000 7.835", "Ga 4.007 4.008 7.836", "Ga 4.007 0.000 7.831", "Ga -0.001 4.008 7.831", "As 2.004 0.003 9.249", "As 6.011 4.010 9.250", "As 6.010 -0.002 9.250", "As 2.002 4.005 9.250", "Ga 2.003 2.004 10.668", "Ga 6.010 6.011 10.668", "Ga 2.003 6.011 10.664", "Ga 6.011 2.004 10.664", "As 4.008 2.004 12.082", "As 0.001 6.011 12.082", "As 4.006 6.011 12.082", "As -0.001 2.004 12.082", "Ga 0.000 0.000 13.499", "Ga 4.007 4.007 13.499", "Ga 4.007 0.000 13.499", "Ga 0.000 4.007 13.499", "As 2.003 0.000 14.915", "As 6.010 4.007 14.915", "As 6.011 0.000 14.915", "As 2.004 4.007 14.915", "Ga 2.004 2.003 16.332", "Ga 6.011 6.011 16.332", "Ga 2.003 6.011 16.332", "Ga 6.011 2.004 16.332", "As 4.007 2.002 17.748", "As 0.000 6.009 17.748", "As 4.007 6.012 17.748", "As 0.000 2.004 17.748", "Ga 0.000 -0.001 19.162", "Ga 4.007 4.007 19.162", "Ga 4.007 0.000 19.167", "Ga 0.000 4.007 19.167", "As 2.001 -0.002 20.581", "As 6.008 4.006 20.581", "As 6.013 0.000 20.581", "As 2.006 4.008 20.581", "Ga 2.003 2.003 21.995", "Ga 6.011 6.011 21.995", "Ga 2.003 6.010 21.999", "Ga 6.010 2.003 22.000", "As 4.004 1.994 23.413", "As -0.003 6.001 23.413", "As 4.009 6.020 23.413", "As 0.002 2.012 23.414", "Ga -0.001 -0.001 24.809", "Ga 4.007 4.007 24.809", "Ga 4.006 0.000 24.851", "Ga -0.001 4.007 24.851", "As 1.979 -0.009 26.246", "As 5.987 3.998 26.246", "As 6.033 0.009 26.246", "As 2.026 4.016 26.246", "Ga 2.003 2.004 27.644", "Ga 6.010 6.011 27.644", "Ga 2.002 6.011 27.686", "Ga 6.010 2.003 27.686", "As 3.983 1.899 29.072", "As -0.024 5.906 29.072", "As 4.029 6.116 29.072", "As 0.022 2.108 29.071", "In -0.001 0.000 30.570", "In 4.006 4.007 30.571", "Ga 4.006 0.000 30.624", "Ga -0.001 4.007 30.624", "P 2.076 -0.110 32.015", "P 6.084 3.898 32.015", "P 5.936 0.110 32.015", "P 1.929 4.117 32.015", "In 2.003 2.004 33.413", "In 6.010 6.012 33.413", "Ga 2.002 6.011 33.458", "Ga 6.010 2.004 33.458", "P 4.082 1.916 34.856", "P 0.075 5.923 34.856", "P 3.931 6.100 34.856", "P -0.077 2.092 34.856", "In -0.001 0.000 36.274", "In 4.006 4.008 36.274", "Ga 4.006 0.000 36.279", "Ga -0.001 4.008 36.279", "P 2.088 -0.088 37.697", "P 6.095 3.919 37.697", "P 5.925 0.089 37.697", "P 1.918 4.096 37.697", "In 2.003 2.004 39.115", "In 6.010 6.011 39.115", "Ga 2.003 6.011 39.119", "Ga 6.010 2.004 39.119", "P 4.091 1.918 40.537", "P 0.084 5.926 40.537", "P 3.922 6.097 40.537", "P -0.086 2.090 40.537", "In -0.001 0.001 41.958", "In 4.007 4.008 41.958", "Ga 4.007 0.000 41.958", "Ga 0.000 4.008 41.958", "P 2.089 -0.085 43.378", "P 6.097 3.922 43.378", "P 5.924 0.086 43.378", "P 1.917 4.094 43.378", "In 2.003 2.004 44.798", "In 6.010 6.011 44.799", "Ga 2.003 6.012 44.799", "Ga 6.010 2.004 44.798", "P 4.093 1.919 46.219", "P 0.085 5.927 46.219", "P 3.921 6.096 46.219", "P -0.087 2.089 46.219", "In 0.000 0.001 47.642", "In 4.007 4.008 47.642", "Ga 4.007 0.000 47.637", "Ga 0.000 4.008 47.637", "P 2.092 -0.084 49.060", "P 6.099 3.923 49.060", "P 5.922 0.085 49.060", "P 1.915 4.093 49.060", "In 2.003 2.004 50.482", "In 6.010 6.011 50.482", "Ga 2.003 6.012 50.477", "Ga 6.010 2.004 50.477", "P 4.095 1.928 51.900", "P 0.088 5.936 51.900", "P 3.918 6.087 51.900", "P -0.089 2.080 51.900", "In -0.001 0.000 53.343", "In 4.007 4.008 53.343", "Ga 4.007 0.000 53.299", "Ga 0.000 4.008 53.299", "P 2.113 -0.073 54.741", "P 6.120 3.934 54.742", "P 5.901 0.074 54.741", "P 1.894 4.081 54.742", "In 2.003 2.004 56.186", "In 6.010 6.012 56.186", "Ga 2.003 6.011 56.133", "Ga 6.010 2.004 56.133"], "doped": ["As 4.126 2.024 0.756", "As 0.118 6.031 0.756", "As 3.915 5.984 0.756", "As -0.092 1.977 0.756", "Ga 0.013 -0.003 2.180", "Ga 4.020 4.004 2.180", "Ga 4.020 -0.003 2.137", "Ga 0.013 4.004 2.137", "As 2.026 0.019 3.573", "As 6.034 4.026 3.574", "As 6.014 -0.028 3.574", "As 2.007 3.979 3.573", "Ga 2.016 1.999 5.008", "Ga 6.024 6.006 5.007", "Ga 2.017 6.006 4.963", "Ga 6.024 1.999 4.965", "As 4.030 2.001 6.399", "As 0.023 6.008 6.398", "As 4.010 6.002 6.398", "As 0.003 1.995 6.399", "Ga 0.013 -0.006 7.813", "Ga 4.020 4.002 7.813", "Ga 4.020 -0.006 7.808", "Ga 0.013 4.002 7.808", "As 2.017 -0.005 9.224", "As 6.025 4.004 9.223", "As 6.023 -0.010 9.223", "As 2.015 3.999 9.224", "Ga 2.016 1.997 10.638", "Ga 6.023 6.004 10.639", "Ga 2.016 6.004 10.636", "Ga 6.023 1.997 10.630", "As 4.022 1.997 12.046", "As 0.013 6.004 12.051", "As 4.020 6.004 12.051", "As 0.010 1.996 12.046", "Ga 0.010 -0.005 13.461", "Ga 4.021 3.998 13.461", "Ga 4.021 -0.005 13.461", "Ga 0.010 3.998 13.460", "As 2.016 -0.002 14.870", "As 6.023 3.999 14.878", "As 6.023 -0.005 14.878", "As 2.015 3.996 14.870", "Ga 2.015 1.997 16.289", "Ga 6.022 6.004 16.287", "Ga 2.015 6.004 16.270", "Ga 6.022 1.997 16.295", "As 4.015 1.996 17.708", "As 0.019 6.004 17.690", "As 4.010 6.005 17.690", "As 0.014 1.998 17.708", "Ga 0.017 -0.015 19.108", "Ga 4.012 4.010 19.109", "Ga 4.010 -0.015 19.112", "Ga 0.017 4.010 19.113", "As 2.011 -0.010 20.541", "As 6.020 4.019 20.509", "As 6.023 -0.024 20.508", "As 2.017 4.006 20.541", "Ga 2.014 1.998 21.951", "Ga 6.021 6.005 21.946", "Ga 2.013 6.005 21.963", "Ga 6.021 1.997 21.882", "As 4.047 1.989 23.328", "As 0.003 5.997 23.382", "As 4.024 6.013 23.382", "As -0.020 2.007 23.328", "Ga -0.019 0.020 24.746", "Ga 4.047 3.976 24.746", "Ga 4.054 0.020 24.784", "Ga -0.027 3.976 24.784", "As 1.998 0.115 26.118", "As 5.994 3.987 26.240", "As 6.048 0.010 26.239", "As 2.029 3.882 26.118", "Ga 2.015 1.999 27.660", "Ga 6.022 6.006 27.636", "Sn 2.015 6.006 27.719", "Ga 6.022 1.998 27.696", "As 3.998 1.895 29.093", "As -0.169 5.886 29.230", "As 4.200 6.126 29.230", "As 0.031 2.102 29.093", "In -0.005 0.027 30.650", "In 4.038 3.970 30.650", "Ga 4.059 0.040 30.719", "Ga -0.027 3.957 30.718", "P 2.096 -0.109 32.061", "P 6.085 3.857 32.123", "P 5.963 0.142 32.123", "P 1.937 4.108 32.059", "In 2.017 2.000 33.478", "In 6.024 6.007 33.468", "Ga 2.017 6.007 33.510", "Ga 6.024 1.999 33.597", "P 4.076 1.908 34.947", "P 0.091 5.920 34.909", "P 3.943 6.094 34.909", "P -0.042 2.092 34.946", "In 0.019 -0.011 36.342", "In 4.015 4.011 36.343", "Ga 4.010 -0.013 36.349", "Ga 0.025 4.013 36.349", "P 2.100 -0.100 37.768", "P 6.111 3.920 37.751", "P 5.938 0.082 37.751", "P 1.935 4.103 37.769", "In 2.017 2.001 39.170", "In 6.024 6.009 39.172", "Ga 2.017 6.009 39.193", "Ga 6.025 2.001 39.169", "P 4.107 1.917 40.586", "P 0.094 5.923 40.596", "P 3.940 6.096 40.596", "P -0.073 2.088 40.587", "In 0.012 0.001 42.007", "In 4.022 4.004 42.007", "Ga 4.023 0.001 42.008", "Ga 0.011 4.004 42.008", "P 2.103 -0.085 43.421", "P 6.110 3.919 43.425", "P 5.938 0.088 43.425", "P 1.931 4.092 43.421", "In 2.017 2.003 44.839", "In 6.024 6.011 44.838", "Ga 2.017 6.011 44.836", "Ga 6.024 2.003 44.842", "P 4.106 1.919 46.255", "P 0.100 5.926 46.253", "P 3.934 6.096 46.253", "P -0.072 2.089 46.255", "In 0.013 -0.001 47.672", "In 4.020 4.008 47.672", "Ga 4.020 0.000 47.667", "Ga 0.013 4.008 47.667", "P 2.105 -0.085 49.086", "P 6.112 3.923 49.085", "P 5.935 0.085 49.085", "P 1.928 4.093 49.086", "In 2.017 2.004 50.503", "In 6.024 6.011 50.503", "Ga 2.016 6.011 50.498", "Ga 6.024 2.004 50.497", "P 4.109 1.928 51.916", "P 0.101 5.936 51.917", "P 3.932 6.086 51.917", "P -0.076 2.079 51.916", "In 0.013 0.000 53.355", "In 4.020 4.007 53.355", "Ga 4.020 0.000 53.309", "Ga 0.013 4.007 53.309", "P 2.127 -0.074 54.749", "P 6.134 3.933 54.749", "P 5.914 0.073 54.748", "P 1.906 4.080 54.748", "In 2.017 2.003 56.189", "In 6.024 6.011 56.189", "Ga 2.017 6.010 56.134", "Ga 6.024 2.003 56.134"]}, "run_times": ["r²SCAN relaxation in our DFT code, 23 runs (160 atoms): 186 to 708 s each on 16 vCPUs (AMD EPYC).", "search of the dopant's sites with the learned potential PET-MAD (160 atoms): 151 s on 16 vCPUs (Intel Xeon).", "r²SCAN single point in our DFT code, 12 runs (2 to 160 atoms): 6 to 95 s each on 16 vCPUs (AMD EPYC).", "r²SCAN single point in our DFT code, 15 runs (160 atoms): 172 to 497 s each on 32 vCPUs (AMD EPYC).", "HSE06 single point in our DFT code, 10 runs (160 atoms): 138 to 177 s each on 32 vCPUs (AMD EPYC).", "r²SCAN relaxation in our DFT code, 4 runs (320 atoms): 185 to 581 s each on 32 vCPUs (AMD EPYC).", "r²SCAN single point in our DFT code, 4 runs (320 atoms): 407 to 1,023 s each on 60 vCPUs (AMD EPYC, Intel Xeon).", "r²SCAN band edges of a bulk crystal in our DFT code, 4 runs (2 to 8 atoms): 2 to 15 s each on 16 vCPUs (AMD EPYC).", "HSE06 band edges of a bulk crystal in our DFT code, 2 runs (2 to 8 atoms): 8 to 30 s each on 16 vCPUs (AMD EPYC)."]}